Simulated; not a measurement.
{"formula": "Mg2Au8Ga", "space_group": "Immm", "property": "electric field gradients and quadrupole couplings", "method": {"name": "r²SCAN", "program": "dft", "known_error": "These runs use's own PAW data, which differ from the ground state's."}, "notes": ["The gradients are for atoms at rest. Vzz is the tensor's principal value of largest size. A coupling is the size of eQVzz/h, for the isotope's tabulated quadrupole moment Q (Stone, IAEA, INDC(NDS)-0833, 2021). A site's number counts its element's sites in the structure's order.", "Spin–orbit coupling is left out, which can move the gradients at and beside Au. In our tests it moved some heavy elements' by next to nothing, and Bi's in Bi₂Se₃ by over half."], "caution": "Some of these results are doubtful; see the notes after them.", "values": {"sites": {"Mg": {"Vzz_1e21_V_per_m2": -1.17, "asymmetry": 0.14, "isotope": "25Mg", "quadrupole_coupling_size_MHz": 5.64, "highest_NQR_line_MHz": 1.69}, "Au1": {"Vzz_1e21_V_per_m2": 10.2, "asymmetry": 0.47, "Vzz_axis": "along b (towards a neighbouring Au)", "isotope": "197Au", "quadrupole_coupling_size_MHz": 135, "highest_NQR_line_MHz": 69.9}, "Au2": {"Vzz_1e21_V_per_m2": -7.87, "asymmetry": 0.46, "Vzz_axis": "along c", "isotope": "197Au", "quadrupole_coupling_size_MHz": 104, "highest_NQR_line_MHz": 53.9}, "Au3": {"Vzz_1e21_V_per_m2": 12.5, "asymmetry": 0.75, "Vzz_axis": "at 80° to its shortest bond (to Ga)", "isotope": "197Au", "quadrupole_coupling_size_MHz": 165, "highest_NQR_line_MHz": 90.0}, "Ga": {"Vzz_1e21_V_per_m2": 9.58, "asymmetry": 0.14, "isotope": "69Ga", "quadrupole_coupling_size_MHz": 39.6, "highest_NQR_line_MHz": 19.9}}}, "structure": {"cell": {"a": 4.6, "b": 6.246, "c": 13.521}, "sites": [["Mg", "4i", 0, 0, 0.1892], ["Au", "4g", 0, 0.2363, 0], ["Au", "4j", 0.5, 0, 0.3168], ["Au", "8l", 0, 0.2743, 0.3643], ["Ga", "2c", 0.5, 0.5, 0]], "relaxed_in": "r²SCAN", "starting_structure": "a calculated one from the Alexandria database"}, "ground_state": {"method": "r²SCAN", "program": "dft", "energy_above_hull_meV_per_atom": 32, "magnetic_order": "none"}, "notes_on_the_results": {"notes": ["At Au2, a coarser mesh of k-points changes the gradient by 7%.", "By Löwdin's projections in the DFT code, Au1's d orbitals hold 9.76 electrons, and dxy + dx²−y² − (dxz + dyz)/2 − dz² is −0.02, with z along the axis of Vzz; Au2's d orbitals hold 9.78 electrons, and dxy + dx²−y² − (dxz + dyz)/2 − dz² is +0.02, with z along the axis of Vzz; Au3's d orbitals hold 9.75 electrons, and dxy + dx²−y² − (dxz + dyz)/2 − dz² is −0.05, with z along the axis of Vzz. These counts move charge from anions to cations, so they compare only between sites with like neighbours, and to about 0.03 electron. A positive imbalance makes Vzz more positive, but uneven p orbitals, which aren't counted, often outweigh it.", "The gradient at Au1, Au2 and Au3 is less sure than the known error says. Those of linear gold(I) were 11 to 38% too small, and those of square-planar gold(III) up to 1.9 mm/s off, most of all where the measured one is near zero.", "At Mg and Ga, a coarser mesh of k-points may change the gradient by up to a quarter, or by 0.04 × 10²¹ V/m² where it is small."]}, "run_times": {"this_property": ["r²SCAN single point with electric field gradients (11 atoms, 960 k-points): 1.8 min on 4 vCPUs (Intel Xeon).", "r²SCAN single point with electric field gradients on a coarser k-mesh as a check (11 atoms, 480 k-points): 80 s on 4 vCPUs (Intel Xeon).", "r²SCAN single point (11 atoms, 480 k-points): 47 s on 4 vCPUs (AMD EPYC).", "Together these used 16 vCPU-minutes."]}}